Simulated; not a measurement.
{"formula": "Mo2As3P", "space_group": "Cm", "property": "Bader charges", "method": {"name": "r²SCAN, with Bader's analysis of the density", "program": "our DFT code", "known_error": "In our tests on over 100 crystals, our DFT code's and VASP's mean charges of an element differed by 0.01 e in the median, and by about 0.3 e at most, in perchlorates, where our DFT code's match a calculation with all the electrons."}, "notes": ["Sites are numbered by element in the order of the structure's list, and are given only where an element's atoms differ by 0.05 e or more.", "A Bader charge is not an oxidation state: in a salt it's usually smaller, and in an alloy it also counts how the atoms share the space.", "Our own script averages the atoms' charges, and gives any maximum of the density on a bond between two like atoms of a non-metal or metalloid to those atoms.", "Electrons between the atoms, as in an electride, count as an atom's unless the density has a maximum there."], "values": {"mean_charges_e": {"Mo": 0.78, "As": -0.37, "P": -0.46}, "charges_of_unlike_sites_e": {"As1": -0.2, "As2": -0.45, "As3": -0.45}, "mean_basin_volumes_Å3": {"Mo": 13.9, "As": 17.8, "P": 16.8}}, "structure": {"cell": {"a": 8.931, "b": 3.292, "c": 7.675, "beta": 119.76}, "sites": [["Mo", "2a", 0, 0, 0], ["Mo", "2a", 0.3173, 0, 0.417], ["As", "2a", 0.0281, 0, 0.6832], ["As", "2a", 0.5628, 0, 0.3165], ["As", "2a", 0.7567, 0, 0.1045], ["P", "2a", 0.3127, 0, 0.7395]], "relaxed_in": "r²SCAN", "starting_structure": "a calculated one from the Materials Project"}, "ground_state": {"method": "r²SCAN", "program": "our DFT code", "energy_above_hull_meV_per_atom": 39, "magnetic_order": "none"}, "run_times": {"this_property": ["Our DFT code, r²SCAN single point with Bader charges (6 atoms, 960 k-points): 42 s on 4 vCPUs (AMD EPYC)."]}}